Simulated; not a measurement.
{"formula": "La2RhIr3Ge4", "space_group": "P-4m2", "property": "relaxed structure and formation energy", "method": {"name": "r²SCAN", "program": "dft", "known_error": "On alloys and other crystals with few anions or none in our tests, it missed measured formation enthalpies by 0.05 eV per atom and volumes by 1.5% on average. Its competing phases and elements may have used any of our builds. Put on one zero, their energies agreed within 0.13 meV per atom in nine of ten, but about one magnetic run in fifty ended in another state."}, "notes": ["A learned potential took the relaxation's first steps, and DFT finished it. No distortion of lower symmetry was looked for, except any that an order of spins or orbitals brings, so the crystal may be unstable against one.", "The values with spin–orbit coupling rest on a further run, with no atom moved. All the others leave it out.", "The hull is built from a list of measured and predicted phases of these elements, in the same method. Most of those were relaxed by a learned potential and then loosely by DFT, which in a few left the potential's cell as it was.", "In our tests the cohesive energies of 22 transition metals missed by 0.4 eV per atom on average, and a compound carries its elements' errors in proportion.", "The states at the Fermi level are averaged over about 0.1 eV.", "A label such as Ir1 counts that element's sites, in the structure's order.", "The formation energy is relative to double hcp La, fcc Rh, fcc Ir and diamond Ge.", "Our list of phases has no other structure of this formula, so none was compared."], "values": {"formation_energy_eV_per_atom": -0.897, "energy_above_hull_meV_per_atom": 0, "cohesive_energy_eV_per_atom": 5.92, "band_gap_eV": 0.0, "states_at_fermi_level_per_eV_per_atom": 0.53, "unenhanced_sommerfeld_coefficient_mJ_per_K2_per_mol_of_atoms": 1.26, "density_g_per_cm3": 11.08, "volume_Å3_per_atom": 18.7, "magnetic_order": "none", "formation_energy_with_spin_orbit_eV_per_atom": -0.892, "band_gap_with_spin_orbit_eV": 0.0, "states_at_fermi_level_with_spin_orbit_per_eV_per_atom": 0.5, "dimensions_of_bonding": 3, "is_polar": false, "nearest_neighbours_Å": {"Ir–Ge": 2.47, "Rh–Ge": 2.51, "La–Ir": 3.26}, "neighbours": {"La": "6 Ir (4 at 3.26 and 2 at 3.37 Å), 8 Ge (4 at 3.27 and 4 at 3.30 Å) and 2 Rh at 3.37 Å [1 more Ge at 3.89 Å]", "Rh": "4 Ge at 2.51 Å, 4 Ir at 3.04 Å and 4 La at 3.37 Å", "Ir1": "4 Ge at 2.51 Å, 4 Rh at 3.04 Å and 4 La at 3.37 Å", "Ir2": "5 Ge (1 at 2.47 and 4 at 2.51 Å) and 4 La at 3.26 Å", "Ge1 and Ge2": "4 Ir at 2.51 Å, 4 Ge at 3.04 Å and 4 La at 3.27 Å", "Ge3": "3 Ir (1 at 2.47 and 2 at 2.51 Å), 2 Rh at 2.51 Å and 4 La at 3.30 Å [1 more La at 3.89 Å]"}, "shortest_distances_of_other_pairs_Å": {"Ir–Ir": 3.98}, "lowest_mixture_of_other_formulas": [{"formula": "LaIr2Ge2", "space_group": "P4/nmm", "share_of_atoms": 0.5, "formation_energy_eV_per_atom": -0.869, "structure_is_from": "the Materials Project"}, {"formula": "LaRhIrGe2", "space_group": "I-4m2", "share_of_atoms": 0.5, "formation_energy_eV_per_atom": -0.919, "structure_is_from": "Alexandria"}], "energy_above_that_mixture_meV_per_atom": -4}, "structure": {"cell": {"a": 4.298, "c": 10.121}, "sites": [["La", "2g", 0, 0.5, 0.2561], ["Rh", "1a", 0, 0, 0], ["Ir", "1b", 0.5, 0.5, 0], ["Ir", "2g", 0, 0.5, 0.6273], ["Ge", "1c", 0.5, 0.5, 0.5], ["Ge", "1d", 0, 0, 0.5], ["Ge", "2g", 0, 0.5, 0.8717]], "relaxed_in": "r²SCAN", "before_relaxation": {"source": "a calculated one from the Alexandria database", "space_group": "P-4m2", "cell": {"a": 4.325, "c": 10.185}, "sites": [["La", "2g", 0, 0.5, 0.256], ["Rh", "1a", 0, 0, 0], ["Ir", "1b", 0.5, 0.5, 0], ["Ir", "2g", 0, 0.5, 0.6269], ["Ge", "1c", 0.5, 0.5, 0.5], ["Ge", "1d", 0, 0, 0.5], ["Ge", "2g", 0, 0.5, 0.871]]}}, "notes_on_the_results": {"notes": ["The relaxed crystal is itself among the listed phases, one from Alexandria.", "No lower state came from starting with parallel or opposed spins."]}, "run_times": {"relaxation_and_ground_state": ["The learned potential PET-MAD, first guess at the structure, which DFT may not use (10 atoms): 11 s on 4 vCPUs (Intel Xeon).", "r²SCAN single point, 9 runs (10 atoms): from 10 s (192 k-points, light settings) to 42 s (192 k-points, spin-polarised, light settings) on 4 vCPUs (AMD EPYC), summing to 3.5 min.", "r²SCAN single point, 3 runs (20 atoms, spin-polarised, light settings): from 17 s (98 k-points) to 26 s (96 k-points) on 16 vCPUs (AMD EPYC), summing to 63 s.", "r²SCAN relaxation (10 atoms, 196 k-points, 5 steps): 29 s on 4 vCPUs (AMD EPYC).", "r²SCAN relaxation (10 atoms, 486 k-points, 5 steps): 18 s on 16 vCPUs (AMD EPYC).", "r²SCAN single point with band energies (10 atoms, 256 k-points, bands at 126 k-points): 14 s on 16 vCPUs (AMD EPYC).", "r²SCAN single point with density of states (10 atoms, 147 k-points, 1,176-point k-mesh for the density of states): 36 s on 4 vCPUs (AMD EPYC).", "r²SCAN+SOC single point with density of states (10 atoms, 147 k-points, 1,176-point k-mesh for the density of states): 42 s on 16 vCPUs (AMD EPYC).", "Together these used 56 vCPU-minutes."]}}